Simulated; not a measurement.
{"formula": "C20H14O2", "space_group": "P-1", "property": "point defect", "of": {"defect": "Cl on O's site"}, "method": {"name": "r²SCAN+rVV10 supercell at one k-point, searched from several starting structures in PBEsol, relaxed in VASP, given its energies by single points in our DFT code, corrected for its size, and set against HSE06's band edges", "program": "VASP 6.6.1 for the supercells' structures, with our DFT code for their energies, our DFT code for the band edges and the permittivity, and pydefect 0.10.1 for the correction", "known_error": "Twenty donors' levels were 0.15 eV from measured ones on average, but the seven deeper than 0.1 eV were 0.4 off and the worst 1.4; formation energies were 0.5 eV off for Schottky and Frenkel pairs, nearly all in halides, and a like calculation of neutral oxygen vacancies was 0.8 eV off. All those tests but the oxygen vacancies' had VASP's energies for the supercells, and not our DFT code's. The cells weren't relaxed again in our DFT code, which would usually change the energies only slightly. A capture's relaxation and emission peak are more sensitive to that."}, "notes": ["Charges from +1 to −1 were calculated, in a supercell of 108 atoms whose images lie 9.9 Å apart. There, at one mean-value k-point, away from Γ, VASP relaxed ten defect structures with PBEsol, and then, with r²SCAN+rVV10, the best at each charge that the defect held. A relaxation stops, often at its first step in the second functional, once it is predicted to gain under 4 meV more in the first or 8 meV in the second, and that gain is counted. One that runs out of steps may have up to 50 meV left. The size correction (after Kumagai and Oba) uses a static permittivity of 2.8 to 4.4 by axis.", "The remaining notes are on the crystal's structure and ground state.", "In a crystal of molecules, the gap in r²SCAN+rVV10 was typically 35 to 45% narrower than by G₀W₀ in our tests."], "caution": "Some of these results are doubtful; see the notes after them.", "structure": {"cell": {"a": 6.359, "b": 7.184, "c": 8.686, "alpha": 68.93, "beta": 82.37, "gamma": 63.92}, "sites": [["C", "2i", 0.0099, 0.1834, 0.1372], ["C", "2i", 0.0321, 0.2068, 0.2852], ["C", "2i", 0.1636, 0.213, 0.0104], ["C", "2i", 0.2087, 0.262, 0.3074], ["C", "2i", 0.2454, 0.2656, 0.4713], ["C", "2i", 0.3407, 0.2658, 0.0328], ["C", "2i", 0.3538, 0.589, 0.3617], ["C", "2i", 0.363, 0.2909, 0.1799], ["C", "2i", 0.3753, 0.3898, 0.4825], ["C", "2i", 0.4787, 0.6972, 0.3788], ["H", "2i", 0.0836, 0.8211, 0.6144], ["H", "2i", 0.1258, 0.862, 0.878], ["H", "2i", 0.1479, 0.1945, 0.8943], ["H", "2i", 0.2342, 0.6616, 0.2568], ["H", "2i", 0.4621, 0.2867, 0.9354], ["H", "2i", 0.463, 0.8519, 0.2863], ["H", "2i", 0.5051, 0.326, 0.1981], ["O", "2i", 0.1784, 0.1618, 0.5972]], "relaxed_in": "r²SCAN+rVV10", "starting_structure": "a measured one from the Crystallography Open Database"}, "values": {"host_band_gap_eV": 3.58, "stable_charges": [1, 0], "further_charges_may_be_stable": true, "transition_levels": [{"charges": "+1/0", "above_valence_band_eV": 1.33, "below_conduction_band_eV": 2.25}], "formation_energy_with_fermi_level_at_valence_band_top_eV": {"+1": -0.42, "0": 0.91, "-1": 5.01}, "formation_energy_with_fermi_level_in_mid_gap_eV": 0.91, "growth_for_these_energies": {"chemical_potentials_from_elements_at_0_K_eV": {"Cl": -1.5, "O": -2.56}, "in_equilibrium_with": ["the phases into which the crystal would decompose, in its place", "elemental C", "solid CH₄ from the Materials Project", "solid H₂O from the Materials Project", "solid (H₃O)Cl·3H₂O (structure by analogy)"]}, "unpaired_electrons": {"+1": 0, "0": 1}, "capture_of_a_carrier": {"charge_before": 1, "captures": "electron", "zero_phonon_line_eV": 2.25, "relaxation_energy_eV": 0.15, "mean_phonon_energy_meV": 85, "huang_rhys_factor": null, "classical_barrier_to_nonradiative_capture_eV": null, "emission_peak_if_radiative_eV": 2.1, "emission_width_at_300_K_eV": 0.28}}, "ground_state": {"method": "r²SCAN+rVV10", "program": "our DFT code", "energy_above_hull_meV_per_atom": 198, "magnetic_order": "none"}, "notes_on_the_results": {"notes": ["Aligned by the mean electrostatic potential, HSE06's valence-band top lies 0.50 eV below r²SCAN+rVV10's, and its conduction-band bottom 0.40 eV above r²SCAN+rVV10's, whose gap is 2.68 eV with the supercell's settings. Unless it is said below, a deep level stays put while those edges move, so its depth changes by that edge's shift.", "The formation energies and levels are from single points in our DFT code with r²SCAN+rVV10, at the same k-point, on the structures that VASP relaxed: the perfect cell's and the defect's at charges of +1, 0 and −1. The elements' energies are our DFT code's too, as the chemical potentials are. The structures, the spins, the orbitals that decide which states count and the relaxation that follows a capture are VASP's. So are r²SCAN's own gap and band edges above.", "At a charge of +1, it has 1 C at 1.69 Å, where O had 1 C at 1.23 Å, and lies 0.3 Å off the site. At a charge of 0, with one unpaired electron, it has 1 C at 1.72 Å, where O had 1 C at 1.23 Å, and lies 0.4 Å off the site.", "By these energies the crystal can't form from H₂ and O₂ at 1000 K and 1 bar (−0.71 eV for H and −1.10 eV for O), so, of the growths that its competing phases allow, the one that needs the least of those gases is taken, whether or not it is the best. These energies put the crystal 198 meV per atom above its competing phases of other formulas, so it is taken as level with them, which narrows the chemical potentials' range or fixes them.", "At a charge of +1 the defect can capture an electron from the conduction-band bottom, which frees 2.25 eV. The atoms then move, by 2.2 amu^½ Å in mass-weighted distance, and give 0.15 eV to phonons, so the emission peaks at 2.10 eV. Of that relaxation, 0.06 eV is the correction for the cell's size, mostly for the ions' polarisation beyond it. The motion and its forces are only those within the cell. By the forces that set off that motion, the phonons' mean energy is 85 meV. That makes the band 0.27 eV wide at half its height in the cold, and 0.28 eV at 300 K. The classical barrier to capture and the Huang–Rhys factor are too sensitive to the small forces that were left on the initial structure to be given. Any error in HSE06's gap passes into these energies. Stiff modes rule the phonons' mean energy, and far softer ones the atoms' motion, so a Huang–Rhys factor made from that energy couldn't be trusted. In our tests in GaN, this method's emission peaks were 0.15 to 0.9 eV too low.", "At a charge of −1 the extra electrons spread widely from each of the search's usual starting structures that settled in PBEsol, whose conduction band lies too low. A DX centre isn't ruled out.", "With the Fermi level less than 0.42 eV above the valence-band top its energy is below zero, so it would form until it had pushed the Fermi level back. No growth is in equilibrium with so unstable a crystal. Its own atoms' chemical potentials are on average 0.20 eV higher than those that are used, and one element's may be many times that, which would shift the formation energies, but not the levels. The supercell's shape and volume were held, and the strain around this Cl reaches its images, so the formation energies may be too high or too low.", "At a charge of −1, where it isn't stable, the last carriers may be the band's own, which only so small a cell holds near the defect. Only the nearest neighbours are listed, so longer bonds may be left out. HSE06 often makes so wide a gap too narrow, by a few tenths of an eV or, in the widest, by over 2 eV, so levels may lie further from one edge or both than is given, and one just inside the true gap may be missed. The edges' error also passes into the formation energies of charged states, and of those with a shallow or localised carrier.", "The remaining notes are on the crystal's structure and ground state.", "Its volume ends 9% smaller than in the measured structure from which it began. The calculation leaves out thermal and zero-point expansion."]}, "run_times": {"this_property": ["Our DFT code, r²SCAN single point, 2 runs (36 atoms): 6 s (32 k-points) and 9 s (120 k-points) on 16 vCPUs (AMD EPYC).", "Our DFT code, r²SCAN single point with band energies, 4 runs (36 atoms): from 8 s (32 k-points, bands at 38 k-points) to 12 s (32 k-points, bands at 118 k-points) on 16 vCPUs (AMD EPYC), summing to 37 s.", "Our DFT code, HSE06 single point with band energies (36 atoms, 32 k-points, bands at 1 k-point): 3.3 min on 16 vCPUs (AMD EPYC).", "Our DFT code, r²SCAN DFPT Γ-point phonons, permittivity and Born charges with their ground state (36 atoms, 60 k-points, further k-points of its own for the field's response): 89 s on 16 vCPUs (AMD EPYC).", "pydefect, finite-size charge corrections, 10 runs: 2 s each on 4 vCPUs, summing to 20 s.", "Our DFT code, r²SCAN+rVV10 single point, 4 runs (108 atoms, 1 k-point): from 16 s to 34 s (spin-polarised) on 4 vCPUs (Intel Xeon), summing to 85 s.", "Our DFT code, r²SCAN+rVV10 single point with band energies (36 atoms, 60 k-points, bands at 4 k-points): 15 s on 4 vCPUs (Intel Xeon).", "Its runs, timed or not, include those on the perfect crystal, and any on an element, but not those behind its hull of competing phases."]}}